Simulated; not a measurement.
{"formula": "Na2BeSiS4", "space_group": "I-4", "property": "electric field gradients and quadrupole couplings", "method": {"name": "r²SCAN", "program": "dft", "known_error": "In our tests on 74 crystals, 83 quadrupole couplings of various elements lay typically 10% from the measured ones, and within 25% four times in five, though small ones can be far off."}, "notes": ["The gradients are for atoms at rest. Vzz is the tensor's principal value of largest size. A coupling is the size of eQVzz/h, for the isotope's tabulated quadrupole moment Q (Stone, IAEA, INDC(NDS)-0833, 2021). A site's number counts its element's sites in the structure's order.", "The remaining notes are on the crystal's structure and ground state.", "The gap in r²SCAN is typically 20 to 30% too narrow, by our tests."], "structure": {"cell": {"a": 6.157, "c": 8.455}, "sites": [["Na", "2a", 0, 0, 0], ["Na", "2c", 0, 0.5, 0.25], ["Be", "2b", 0, 0, 0.5], ["Si", "2d", 0, 0.5, 0.75], ["S", "8g", 0.1654, 0.254, 0.6192]], "relaxed_in": "r²SCAN", "starting_structure": "a calculated one from the Alexandria database"}, "values": {"sites": {"Na1": {"Vzz_1e21_V_per_m2": 1.25, "asymmetry": 0.0, "Vzz_axis": "along c", "isotope": "23Na", "quadrupole_coupling_size_MHz": 3.13, "highest_NQR_line_MHz": 1.57}, "Na2": {"Vzz_1e21_V_per_m2": 1.03, "asymmetry": 0.0, "Vzz_axis": "along c", "isotope": "23Na", "quadrupole_coupling_size_MHz": 2.59, "highest_NQR_line_MHz": 1.3}, "Be": {"Vzz_1e21_V_per_m2": 0.163, "asymmetry": 0.0, "isotope": "9Be", "quadrupole_coupling_size_MHz": 0.209, "highest_NQR_line_MHz": 0.104}, "Si": {"Vzz_1e21_V_per_m2": 1.13, "asymmetry": 0.0}, "S": {"Vzz_1e21_V_per_m2": 11.3, "asymmetry": 0.25, "isotope": "33S", "quadrupole_coupling_size_MHz": 19.0, "highest_NQR_line_MHz": 9.59}}}, "ground_state": {"method": "r²SCAN", "program": "dft", "energy_above_hull_meV_per_atom": 28, "magnetic_order": "none"}, "run_times": {"this_property": ["r²SCAN single point with electric field gradients (8 atoms, 6×6×6 k-mesh): 11 s on 4 vCPUs (Intel Xeon)."]}}